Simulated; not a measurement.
{"formula": "Dy2FeC4", "space_group": "Ibam", "property": "magnetic ground state among collinear orders", "method": {"name": "r²SCAN", "program": "our DFT code", "known_error": "On metals of V to Ni other than oxides and halides in our tests, it told rightly whether a magnet has a net moment or is an antiferromagnet in 82 of 96, made strong magnets' net moments 14% too large on average, and gave moments to 13 of 22 that have no magnetic order. Its competing phases and elements may have used one too. Put on one zero, their energies agreed within 0.13 meV per atom in nine of ten, but about one magnetic run in fifty ended in another state."}, "notes": ["The moments are spins alone, and a site's is that within a sphere whose radius is about 0.4 of its atom's shortest bond.", "Dy is calculated as trivalent, with its 4f electrons held in the core, so their moment and levels are left out. Its PAW file is pslibrary's, regenerated with an added f projector that was set by agreement with VASP."], "caution": "Some of these results are doubtful; see the notes after them.", "values": {"magnetic_order_without_4f_moments": "antiferromagnetic", "kind_of_order_is_decided_in_this_method": true, "net_moment_without_4f_moments_μB_per_formula_unit": 0.0, "site_moments_without_4f_moments_μB": {"Fe": [0.56, -0.56]}, "list_of_orders": [{"order": "the ground state's order (spins opposed in none of the Fe–Fe pairs at 2.50 Å and half at 6.08 Å)", "energy_meV_per_magnetic_atom": -3.9}, {"order": "spins opposed in half of the Fe–Fe pairs at 2.50 Å and half at 6.08 Å (0.4 μB on Fe)", "energy_meV_per_magnetic_atom": -1.5}, {"order": "no moments", "energy_meV_per_magnetic_atom": 0}]}, "structure": {"cell": {"a": 7.446, "b": 9.61, "c": 5.005}, "sites": [["Dy", "8j", 0.1577, 0.3557, 0], ["Fe", "4a", 0, 0, 0.25], ["C", "8j", 0.1628, 0.6284, 0], ["C", "8j", 0.1655, 0.0778, 0]], "relaxed_in": "r²SCAN", "starting_structure": "a calculated one from the Materials Project"}, "ground_state": {"method": "r²SCAN", "program": "our DFT code", "energy_above_hull_meV_per_atom": 0}, "notes_on_the_results": {"notes": ["By their coarse meshes of k-points, the list's energies can be several meV off.", "Spins are parallel out to 5.00 Å, and opposed in half of the Fe–Fe pairs at 6.08 Å and in half at 6.57 Å. The spins form alternating (110) layers, 5.9 Å apart. DFT often gives a metal weak moments, outside its 4f shells, that the real one lacks, so this one's may not be real.", "This is the lowest state found from 14 collinear starts. The list's distances and energies, per Fe, are from rougher runs with fewer k-points, on the structure relaxed from parallel spins. With the two compared states relaxed and with the full k-points, this state lies 162 meV per Fe below parallel spins."]}}